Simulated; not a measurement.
{"formula": "BaAl2Si2O8", "space_group": "P2_1/c", "property": "effective masses", "method": {"name": "r²SCAN without spin–orbit coupling or phonons, as the bare bands' conductivity masses, averaged over each edge's carriers at 300 K", "program": "The DFT code and BoltzTraP2 26.3.1", "known_error": "We have no test on bands as narrow as its holes', whose masses depend strongly on the functional, and whose real carriers often hop as small polarons, while in our tests the electrons' masses of 12 semiconductors were 8% off HSE06's."}, "notes": ["A carrier's mass is the harmonic mean over directions.", "The distance to the next band is the least at one k-point, among the states within 0.1 eV of the edge.", "A density-of-states mass gives the effective density of states at 300 K, and can lie under the conductivity mass where a band isn't parabolic.", "Coordinates of k are in the reciprocal axes of the conventional cell.", "The remaining notes are on the crystal's structure and ground state.", "The gap in r²SCAN is typically 20 to 30% too narrow, by our tests."], "values": {"electron_mass_mₑ": 0.48, "electron_masses_by_direction_mₑ": {"at 3° from the normal to the ab plane": 0.46, "along b": 0.49, "at 3° from a": 0.5}, "electron_density_of_states_mass_mₑ": 0.48, "effective_density_of_conduction_states_at_300_K_per_cm3": 8.3e+18, "conduction_bottom_at": "Γ", "distance_to_the_next_conduction_band_eV": 1.34, "hole_mass_mₑ": 32, "hole_masses_by_direction_mₑ": {"at 10° from c": 23, "along b": 34, "at 10° from the normal to the bc plane": 46}, "hole_density_of_states_mass_mₑ": 19, "effective_density_of_valence_states_at_300_K_per_cm3": 2.1e+21, "valence_top_at": "zone-boundary point k = (0.5, 0.5, 0)", "distance_to_the_next_valence_band_eV": 0.0}, "structure": {"cell": {"a": 8.588, "b": 9.606, "c": 9.078, "beta": 90.17}, "sites": [["Ba", "4e", 0.249, 0.0887, 0.1028], ["Al", "4e", 0.0724, 0.6932, 0.0638], ["Al", "4e", 0.4306, 0.0785, 0.7246], ["Si", "4e", 0.0628, 0.0834, 0.7321], ["Si", "4e", 0.4409, 0.6988, 0.0684], ["O", "4e", 0.0039, 0.5727, 0.1945], ["O", "4e", 0.0456, 0.6364, 0.6315], ["O", "4e", 0.0502, 0.1849, 0.5905], ["O", "4e", 0.2408, 0.0885, 0.794], ["O", "4e", 0.265, 0.6646, 0.0199], ["O", "4e", 0.4404, 0.1846, 0.57], ["O", "4e", 0.4558, 0.6407, 0.6278], ["O", "4e", 0.4993, 0.5903, 0.1962]], "relaxed_in": "r²SCAN", "starting_structure": "a measured one from the Crystallography Open Database"}, "ground_state": {"method": "r²SCAN", "program": "dft", "energy_above_hull_meV_per_atom": 0, "magnetic_order": "none"}, "notes_on_the_results": {"notes": ["Two bands meet at the valence top."]}, "run_times": {"this_property": ["r²SCAN single point with band energies, 6 runs (52 atoms, 16 k-points): from 16 s (bands at 1 k-point) to 1.7 min (bands at 320 k-points) on 16 vCPUs (AMD EPYC), summing to 6.7 min.", "BoltzTraP2, band interpolation and Boltzmann transport (52 atoms, 13 bands, 275 irreducible k-points): 6 s on 4 vCPUs (AMD EPYC).", "Together these used 1.8 vCPU-hours."]}}